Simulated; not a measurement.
{"formula": "C14H14O3", "space_group": "P2_1", "property": "band gap", "method": {"name": "HSE06, without phonons or spin–orbit coupling, but for the values that name the coupling", "program": "dft", "known_error": ""}, "notes": ["HSE06's band edges were sought on its k-mesh, at points where the ground state's bands lie at or near their edges, and where its own levels pointed to a narrower gap. So a place that symmetry doesn't fix is usually taken from those bands, and is only rough.", "Coordinates of k are in the reciprocal axes of the conventional cell."], "structure": {"cell": {"a": 7.599, "b": 5.612, "c": 13.204, "beta": 93.52}, "sites": [["C", "2a", 0.0244, 0, 0.4039], ["C", "2a", 0.1242, 0.7888, 0.3627], ["C", "2a", 0.1468, 0.5613, 0], ["C", "2a", 0.1487, 0.6726, 0.1805], ["C", "2a", 0.175, 0.6212, 0.902], ["C", "2a", 0.1865, 0.8339, 0.2573], ["C", "2a", 0.1959, 0.7178, 0.0807], ["C", "2a", 0.2599, 0.8377, 0.8797], ["C", "2a", 0.2821, 0.0426, 0.2363], ["C", "2a", 0.2849, 0.9336, 0.0584], ["C", "2a", 0.2861, 0.729, 0.4304], ["C", "2a", 0.3182, 0.9898, 0.9566], ["C", "2a", 0.3301, 0.0902, 0.1398], ["C", "2a", 0.3601, 0.0894, 0.7502], ["H", "2a", 0.0226, 0.4565, 0.522], ["H", "2a", 0.0407, 0.63, 0.3582], ["H", "2a", 0.089, 0.5447, 0.6474], ["H", "2a", 0.0774, 0.5097, 0.1954], ["H", "2a", 0.0815, 0.3956, 0.0167], ["H", "2a", 0.1099, 0.1555, 0.412], ["H", "2a", 0.1292, 0.5075, 0.8396], ["H", "2a", 0.292, 0.2459, 0.7777], ["H", "2a", 0.3157, 0.1685, 0.2968], ["H", "2a", 0.3534, 0.0888, 0.6676], ["H", "2a", 0.3852, 0.1553, 0.9415], ["H", "2a", 0.3994, 0.2534, 0.1239], ["H", "2a", 0.4381, 0.461, 0.4681], ["H", "2a", 0.4979, 0.094, 0.7795], ["O", "2a", 0.2758, 0.8753, 0.7791], ["O", "2a", 0.3264, 0.5004, 0.4282], ["O", "2a", 0.3718, 0.8801, 0.4785]], "relaxed_in": "r²SCAN+rVV10", "starting_structure": "a measured one from the Crystallography Open Database"}, "values": {"band_gap_eV": 3.81, "gap_type": "indirect", "valence_top_at": "near k = (0, 0.42, 0.33)", "conduction_bottom_at": "zone-boundary point k = (0.5, 0, −0.5)", "least_direct_gap_eV": 3.9, "least_direct_gap_at": "zone-boundary point k = (0.5, 0, −0.5)", "band_gap_with_spin_orbit_eV": 3.81}, "ground_state": {"method": "r²SCAN+rVV10", "program": "dft", "energy_above_hull_meV_per_atom": 158, "band_gap_eV": 3.1, "magnetic_order": "none"}, "notes_on_the_results": {"notes": ["Spin–orbit coupling doesn't change the gap in r²SCAN on this structure, and so is taken not to change HSE06's."]}, "run_times": {"this_property": ["HSE06 single point with band energies (62 atoms, 12 k-points, bands at 7 k-points): 42 s on 16 vCPUs (AMD EPYC).", "r²SCAN single point, 2 runs (62 atoms): 7 s (18 k-points) and 14 s (80 k-points) on 16 vCPUs (AMD EPYC).", "r²SCAN single point with band energies, 2 runs (62 atoms, 18 k-points): 13 s (bands at 42 k-points) and 15 s (bands at 50 k-points) on 16 vCPUs (AMD EPYC).", "r²SCAN+SOC single point with band energies (62 atoms, 18 k-points, with a search for the band edges over many further k-points): 73 s on 16 vCPUs (AMD EPYC).", "Together these used 44 vCPU-minutes.", "Of these, the runs added for a study of the band edges with spin–orbit coupling (methods run: r²SCAN, r²SCAN+SOC) used 33 vCPU-minutes.", "A calculation may also rest on runs that weren't added for it."]}}